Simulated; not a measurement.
{"formula": "NiV2Te4", "space_group": "C2/m", "property": "altermagnetism and spin splitting", "method": {"name": "r²SCAN", "program": "dft", "known_error": "Its classing of a given order agreed with a second analysis for all 137 antiferromagnets in our tests, so it is as sure as the calculated order and structure."}, "notes": ["The values leave out spin–orbit coupling.", "The remaining notes are on the crystal's structure and ground state.", "r²SCAN can give a metal moments that are too large, or that the real one lacks, and can choose the wrong order."], "caution": "The crystal's structure or ground state is in some doubt; see the notes after the results.", "structure": {"cell": {"a": 13.9, "b": 3.936, "c": 6.697, "beta": 117.46}, "sites": [["Ni", "2a", 0, 0, 0], ["V", "4i", 0.2569, 0, 0.2994], ["Te", "4i", 0.108, 0, 0.444], ["Te", "4i", 0.3646, 0, 0.0226]], "relaxed_in": "r²SCAN", "starting_structure": "a calculated one from the Alexandria database"}, "values": {"is_altermagnet": false, "largest_spin_moment_within_a_sphere_μB": 2.07}, "ground_state": {"method": "r²SCAN", "program": "dft", "energy_above_hull_meV_per_atom": 52, "magnetic_order": "antiferromagnetic", "kind_of_order_is_decided_in_this_method": false}, "notes_on_the_results": {"notes": ["In the calculated order, spins are opposed in half of the Ni–V pairs at 3.19 Å and in none of the V–V pairs at 3.41 Å. The real crystal's pattern can be another.", "It isn't an altermagnet, since a translation takes one spin's atoms to the other's, which makes the two spins' bands the same at every k-point. None of the orders that were searched is one.", "The remaining notes are on the crystal's structure and ground state.", "The magnetic order is undecided, since the lowest states are too close to rank with confidence.", "In its magnetic order, a distortion shifts atoms by up to 0.03 Å, which is averaged out in the structure that is given."]}}